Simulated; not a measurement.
{"title": "A matched pair for the selective deposition of Mo: MoCl₅, with SiMe₂(NMe₂)₂ as the inhibitor, on Si₃N₄ and on SiO₂", "precursor": "MoCl₅ [molybdenum pentachloride]", "inhibitor": "SiMe₂(NMe₂)₂ [bis(dimethylamino)dimethylsilane]", "co-reactant": "H₂ [hydrogen]", "series": ["Selective deposition: MoCl₅ [molybdenum pentachloride], after SiMe₂(NMe₂)₂ [bis(dimethylamino)dimethylsilane], on two surfaces. The first is each member in turn, and the second is amorphous SiO₂ with 4.1 OH per nm²", "Selective deposition: MoCl₅ [molybdenum pentachloride], after each inhibitor, on two surfaces. The first is amorphous Si₃N₄ with 4.3 NH₂ and 4.3 NH per nm², and the second is amorphous SiO₂ with 4.1 OH per nm²"], "method": "Plane-wave PAW DFT, on periodic slabs. Learned potentials quenched any glass and proposed the poses and paths, and r²SCAN+rVV10 refined the lowest, so it gives the structures, bond lengths and charges. The other functionals' energies are single points on those structures, with hybrids only where the slab has a gap. A lower pose or path may exist, and only a few sorts of first reaction were searched. On a layer those were up to three sorts at what is left of the surface, and one attack on the inhibitor.", "known_errors": "Such calculations failed our test of whether they predict a measured selectivity. A kinetic rule, which we fixed beforehand, turned their energies into a call of growth on one surface, on the other, or with no selectivity. It was right for 22 of 50 published cases (44%), where always saying “no selectivity” is right for 25. Of the 25 selective cases it got 6 and had 3 backwards, and it called 9 of the other 25 selective. Where all the functionals agreed it was right for 19 of 38. On 24 further cases it got 11, as does that same guess. This tests the slabs, the energies and that rule together, and says nothing of any one energy's accuracy. The simpler comparisons of rates that are given here weren't tested themselves, and neither they nor the methods' agreement should be read as a forecast of whether or where a film grows. Each surface is one small, ideal patch, which is taken to stay as it is. A rate is that of the most reactive site that was found, however scarce, so a face with few such sites can seem as reactive as one with many. Steps, grain boundaries, dirt, later reactions, the precursor's decomposition in the gas and the growth of nuclei are left out, so a ratio of first steps' rates isn't a film's selectivity. This method's transition states missed our check against measurements: r²SCAN+rVV10 put 18 of 19, mostly of small molecules on silicon and metals, lower against the gas than experiments do, and was off by 0.38 eV on average (76% of their mean size, or 3.7 decades in a rate at 250 °C), and rev-vdW-DF2 by 0.30 eV (59%). A second check judged r²SCAN+rVV10's mean errors by pass marks that we fixed beforehand. Its measurements are mostly of small molecules, and its desorptions mostly of weakly bound ones, near 200 K. The 55 free-energy barriers to desorption from metals were 22% off, mostly too high, which passes, but is no better than guessing one value for all (rev-vdW-DF2 was 30% off, mostly too low, and misses). Without Au and Ag r²SCAN+rVV10's error is 32%, which would miss. The 31 on bare oxides and graphite were 18% off, which passes (rev-vdW-DF2 was 29% off, and misses). The 20 prefactors of desorption were 1.5 decades off, mostly too high, which only just passes, but is no better than guessing one value for all. The 16 free-energy barriers to a first reaction on metals were 26% off, mostly too low, which misses (rev-vdW-DF2 was 26% off, mostly too low, and misses). The 14 free-energy barriers to a layer's decomposition on metals were 51% off, mostly too high, which misses, and is no better than guessing one value for all (rev-vdW-DF2 was 50% off, and misses). The worst was four times too high, in a perfect layer that left its fragments no free site, and 3 more layers gave no value. The 10 chances that a precursor reacts at a collision were 4.2 decades off, too high in 8, which misses, and is no better than guessing one value for all (rev-vdW-DF2 was 4.0 decades off, too high in 8, and misses). About half of those references are our estimates from the dose that saturates a face, whereas the calculation is for its best site. The 12 chances that H₂ or CH₄ reacts at a collision with a metal were 1.6 decades off, too high in 12, which passes (rev-vdW-DF2 was 1.0 decades off, too high in 10, and passes). The 43 full layers' densities were 27% off, which misses. On metals the outcome was right for 42 of 43 molecules that react on heating, and 18 of 27 that leave whole, which misses. Another 5 of its slowest cases hadn't ended. No rate was checked for a precursor of Mo, Ru or Hf, on a native oxide, or for any precursor on a layer. The Si₃N₄ slab isn't in its lowest form. The values here count from the slab as it was prepared, unless they say otherwise. The SiO₂ slab isn't in its lowest form. The values here count from the slab as it was prepared, unless they say otherwise.", "definitions": "Energies are electronic ones, in eV, with no zero-point term. A binding energy, a top and a reaction energy count from the surface and the molecule apart, and are negative where they lie lower. A reaction's top is its highest saddle, or what stands in for one, and its products may lie higher still. Its barrier is that top above the whole molecule's bound state, as it's given. No barrier was searched between that state and the gas or a path's start, so the desorption barrier is taken as the binding's size. A reaction's values are those of the site where its path was followed, and its product may lie lower at another. A table of the fastest reaction's rates takes each method's own fastest at each temperature. But on a layer each reaction's way in from the gas was followed too, and gives the top where it's the harder step. A layer's loss counts from the intact layer, with any co-reactant apart. It's that of one of the better-held molecules, so a weaker one may go sooner, and the last ones later. A method that has no value for it is given r²SCAN+rVV10's in the fates. Those and the uptakes are a freshly dosed layer's, before any co-reactant. A star marks what is bound to the surface, and ·H a molecule or ligand that has taken up a hydrogen.", "rates": {"about": "Rates are by transition-state theory, from each named method's energies on r²SCAN+rVV10's structures, with a value for each temperature. The spread is the range of the methods' logarithms. rev-vdW-DF2 and optB88-vdW are close kin, so their agreement shows little. Gases are ideal, with their translation, rigid rotation, symmetry number and spin. Calculated vibrations are r²SCAN+rVV10's harmonic ones, of the whole molecule and of the surface's light atoms that it engages. A small imaginary one counts as real, and any under 50 cm⁻¹ is raised to that. Vibrations from the clean face are r²SCAN+rVV10's harmonic ones for the same sort of state without the inhibitor, so they leave out any entropy that crowding takes. Estimated vibrations come from a rule of ours, which turns a gas's rigid motions into soft vibrations and is fitted to calculated ones, so their prefactors are only typical ones. On 919 calculated states, most of them outside that fit, it misses the free energy's thermal part by 12% on average (about 13-fold in a rate at 280 °C), and by far more with bulky ligands, so it's shifted to match a like calculated state where there is one. Every site is taken to cover 0.2 nm², to match the calculated one, to ignore its neighbours and to trap each molecule that strikes it while it's empty. Desorption follows from that by detailed balance. “At once” marks a constant over kT/h, about 10¹³ s⁻¹, where this theory fails and no spread is given. A reaction's rate is how fast an unreacted site is converted for good, if that were its only reaction. A product can fall back until its by-product leaves, or until a further step uses it up, which is assumed to take a second. Only the time that a site spends unreacted is counted, so a rate can exceed that step's. A layer's group that leaves as a molecule counts as lost only once it's in the gas. The rate includes the wait for a molecule, so it can't exceed the collisions, and methods that all reach that limit may still differ on the barrier. Tunnelling, other conformers and a weakly bound molecule's free gliding are left out, so the spread isn't the whole error. These are single steps on an ideal face, and not rates of growth.", "celsius": [250, 400, 550], "pressures_Pa": {"inhibitor": 100, "co-reactant": 100}}, "surfaces": {"Si₃N₄": {"is": "amorphous Si₃N₄ with 4.3 NH₂ and 4.3 NH per nm²", "note": "This is one patch of 1.2 nm² of one glass, whose sites differ from each other and from other patches'. Its top has tetrahedra that share an edge, which may be unusually reactive.", "slab's_band_edges_from_the_vacuum_eV": {"r²SCAN+rVV10": {"highest_filled": -4.53, "lowest_empty": -0.76}, "HSE06-D3(BJ)": {"highest_filled": -5.15, "lowest_empty": -0.75}}}, "SiO₂": {"is": "amorphous SiO₂ with 4.1 OH per nm²", "note": "This is one patch of 1.5 nm² of one glass, whose sites differ from each other and from other patches'. It has strained small rings, and hollows about 5 Å deep.", "slab's_band_edges_from_the_vacuum_eV": {"r²SCAN+rVV10": {"highest_filled": -8.15, "lowest_empty": -1.93}, "HSE06-D3(BJ)": {"highest_filled": -9.09, "lowest_empty": -1.75}}}}, "precursor_on_the_clean_surfaces": {"Si₃N₄": {"cell": "1.16 nm², 105 atoms before the gas, 1×1 k-points and 510 eV", "doubts": ["Some of these results are doubtful; see the notes after them."], "whole_molecule": {"held_by": "1 bond between its Mo and the face's N and 2 hydrogen bonds between its Cl and the face's H", "shortest_distances_Å": {"its Mo to the face's N": 1.88, "its Cl to the face's H": 2.08}, "its_most_stretched_bond": "Mo–Cl, by 10%", "bader_charge_of_the_bound_molecule_e": -0.68, "binding_energy_eV": {"r²SCAN+rVV10": -2.49, "rev-vdW-DF2": -2.27, "optB88-vdW": -2.47, "HSE06-D3(BJ)": -2.83, "spread": "0.56 eV (22%)"}, "vibrations": "calculated", "desorption": {"log10_prefactor_per_second_at_400_C": 18.3, "log10_rate_constant_per_second": {"r²SCAN+rVV10": [-4.3, 0.8, 3.9], "rev-vdW-DF2": [-2.2, 2.4, 5.2], "optB88-vdW": [-4.1, 0.9, 4.1], "HSE06-D3(BJ)": [-7.5, -1.8, 1.9], "spread": [5.3, 4.2, 3.3]}}}, "fastest_reaction_by_r²SCAN+rVV10_at_400_C": {"equation": "N–H* + MoCl₅ → N–MoCl₄* + HCl", "sort": "exchange of its Cl with the face's N–H", "lengths_at_its_top_Å": {"N–H, parting": 3.25, "Mo–Cl, parting": 3.53, "Mo–N, forming": 1.92}, "vibrations": "calculated", "log10_prefactor_per_second_at_400_C": 12.4, "notes_on_the_results": {"doubts": ["At its path's end the HCl has given its proton to another atom, so its desorption energy includes its forming again."]}}, "other_reactions": [{"equation": "MoCl₅ → MoCl₅*, with new covalent bonds", "r²SCAN+rVV10": {"reaction_energy_eV": -1.59}, "notes_on_the_results": {"doubts": ["At 400 °C its product mostly falls back."]}}], "notes_on_the_results": {"doubts": ["One of the face's protons moved to, or well towards, another atom under the bound molecule. The binding includes that, and no barrier to it was searched for."]}}, "SiO₂": {"cell": "1.45 nm², 101 atoms before the gas, 1×1 k-points and 540 eV", "whole_molecule": {"held_by": "1 bond between its Mo and the face's O and 1 hydrogen bond between its Cl and the face's H", "shortest_distances_Å": {"its Mo to the face's O": 2.28, "its Cl to the face's H": 2.11}, "bader_charge_of_the_bound_molecule_e": -0.04, "binding_energy_eV": {"r²SCAN+rVV10": -1.08, "rev-vdW-DF2": -0.9, "optB88-vdW": -1.18, "HSE06-D3(BJ)": -1.15, "spread": "0.28 eV (26%)"}, "vibrations": "calculated", "desorption": {"log10_prefactor_per_second_at_400_C": 17.6, "log10_rate_constant_per_second": {"r²SCAN+rVV10": [8.3, 10.4, 11.7], "rev-vdW-DF2": [11.7, 12.8], "optB88-vdW": [7.4, 9.7, 11.1], "HSE06-D3(BJ)": [7.6, 9.9, 11.3]}}}, "fastest_reaction_by_r²SCAN+rVV10_at_400_C": {"equation": "O–H* + MoCl₅ → O–MoCl₄* + HCl", "doubts": ["Some of these results are doubtful; see the notes after them."], "sort": "exchange of its Cl with the face's O–H", "lengths_at_its_top_Å": {"O–H, parting": 1.83, "H–Cl, forming": 1.31, "Mo–O, forming": 1.96}, "vibrations": "calculated", "log10_prefactor_per_second_at_400_C": 13.3, "notes_on_the_results": {"doubts": ["Another proposed path, which might be lower, came to nothing in DFT."]}}, "other_reactions": [{"equation": "MoCl₅ → MoCl₄* + Cl*", "no_result": "DFT followed it, but its top, its product or its rate was unsound, so its values are left out. As calculated it wasn't clearly faster than those that are given, though it might be."}]}}, "inhibitor_on_the_clean_surfaces": {"Si₃N₄": {"cell": "1.16 nm², 105 atoms before the gas, 1×1 k-points and 510 eV", "whole_molecule": {"held_by": "1 hydrogen bond between its N and the face's H", "shortest_distances_Å": {"its N to the face's H": 2.31}, "bader_charge_of_the_bound_molecule_e": 0.0, "binding_energy_eV": {"r²SCAN+rVV10": -0.75, "rev-vdW-DF2": -0.66, "optB88-vdW": -0.92, "HSE06-D3(BJ)": -0.81, "ωB97M-V": -0.87, "spread": "0.26 eV (35%)"}, "vibrations": "calculated", "desorption": {"log10_rate_constant_per_second": {"r²SCAN+rVV10": [12.0, "at once", "at once"], "rev-vdW-DF2": [12.9, "at once", "at once"], "optB88-vdW": [10.4, 12.1, 13.2], "HSE06-D3(BJ)": [11.5, 12.9, "at once"], "ωB97M-V": [11.0, 12.5, "at once"], "spread": [null, null]}}}, "fastest_reaction_by_r²SCAN+rVV10_at_400_C": {"equation": "N–H* + SiMe₂(NMe₂)₂ → N–SiMe₂(NMe₂)* + HNMe₂", "sort": "exchange of its NMe₂ with the face's N–H", "lengths_at_its_top_Å": {"N–H, parting": 1.69, "H–N, forming": 1.07, "Si–N, forming": 2.45}, "barrier_eV": {"r²SCAN+rVV10": 1.43, "rev-vdW-DF2": 1.38, "optB88-vdW": 1.43, "HSE06-D3(BJ)": 1.43}, "top_eV": {"r²SCAN+rVV10": 0.68, "rev-vdW-DF2": 0.72, "optB88-vdW": 0.5, "HSE06-D3(BJ)": 0.61, "ωB97M-V": 0.62, "spread": "0.22 eV (32%)"}, "desorption_barrier_of_the_by_product_eV": {"r²SCAN+rVV10": 0.43, "rev-vdW-DF2": 0.41, "optB88-vdW": 0.52, "HSE06-D3(BJ)": 0.48, "ωB97M-V": 0.45, "spread": "0.11 eV (26%)"}, "vibrations": "calculated", "log10_prefactor_per_second_at_400_C": 11.3}, "log10_rate_of_the_fastest_reaction_per_site_per_second": {"r²SCAN+rVV10": [-9.2, -7.5, -6.4], "rev-vdW-DF2": [-9.6, -7.8, -6.7], "optB88-vdW": [-7.5, -6.2, -5.4], "HSE06-D3(BJ)": [-8.6, -7.0, -6.0], "ωB97M-V": [-8.7, -7.1, -6.1], "spread": [2.1, 1.3]}}, "SiO₂": {"cell": "1.45 nm², 101 atoms before the gas, 1×1 k-points and 540 eV", "whole_molecule": {"held_by": "2 hydrogen bonds between its N and the face's H", "bader_charge_of_the_bound_molecule_e": 0.17, "binding_energy_eV": {"r²SCAN+rVV10": -1.3, "rev-vdW-DF2": -1.23, "optB88-vdW": -1.45, "HSE06-D3(BJ)": -1.28, "ωB97M-V": -1.21, "spread": "0.24 eV (18%)"}, "vibrations": "calculated", "desorption": {"log10_prefactor_per_second_at_400_C": 20.0, "log10_rate_constant_per_second": {"r²SCAN+rVV10": [8.5, 11.1, 12.7], "rev-vdW-DF2": [9.1, 11.5, 13.1], "optB88-vdW": [7.0, 9.9, 11.8], "HSE06-D3(BJ)": [8.6, 11.2, 12.8], "ωB97M-V": [9.3, 11.7, 13.2], "spread": [2.3, 1.8, 1.4]}}}, "fastest_reaction_by_r²SCAN+rVV10_at_400_C": {"equation": "O–H* + SiMe₂(NMe₂)₂ → O–SiMe₂(NMe₂)* + HNMe₂", "sort": "exchange of its NMe₂ with the face's O–H", "lengths_at_its_top_Å": {"O–H, parting": 1.95, "H–N, forming": 1.02, "Si–O, forming": 2.2}, "barrier_eV": {"r²SCAN+rVV10": 0.5, "rev-vdW-DF2": 0.55, "optB88-vdW": 0.45, "HSE06-D3(BJ)": 0.6, "ωB97M-V": 0.35, "spread": "0.25 eV (50%)"}, "top_eV": {"r²SCAN+rVV10": -0.8, "rev-vdW-DF2": -0.68, "optB88-vdW": -0.99, "HSE06-D3(BJ)": -0.69, "ωB97M-V": -0.86, "spread": "0.31 eV (39%)"}, "desorption_barrier_of_the_by_product_eV": {"r²SCAN+rVV10": 0.41, "rev-vdW-DF2": 0.37, "optB88-vdW": 0.54, "HSE06-D3(BJ)": 0.41, "ωB97M-V": 0.45, "spread": "0.17 eV (41%)"}, "vibrations": "calculated", "log10_prefactor_per_second_at_400_C": 11.3}, "log10_rate_of_the_fastest_reaction_per_site_per_second": {"r²SCAN+rVV10": [2.3, 1.0, 0.1], "rev-vdW-DF2": [1.2, 0.1, -0.6], "optB88-vdW": [4.1, 2.4, 1.3], "HSE06-D3(BJ)": [1.2, 0.1, -0.6], "ωB97M-V": [2.9, 1.4, 0.5], "spread": [2.9, 2.3, 1.9]}}}, "inhibitor_layers": {"Si₃N₄": {"no_layer": "No layer was built, since by r²SCAN+rVV10 the whole molecule leaves within a second even at 100 °C, and no reaction that was found would leave a lasting product within an hour at 1 kPa and up to 400 °C."}, "SiO₂": {"form": "a layer of SiC₄H₁₂N from SiMe₂(NMe₂)₂, held by Si–O bonds, in place of some of the face's H (SiMe₂(NMe₂)₂ + H* → SiC₄H₁₂N* + C₂H₇N)", "molecules_in_the_cell": 3, "molecules_per_nm2": 2.1, "height_Å": 3.8, "bonds_to_the_face": {"Si–O": {"for_each_molecule": 1.0, "mean_Å": 1.68}}, "share_of_the_face_hidden_from_above": 0.74, "widest_opening_from_above_Å": 4.0, "widest_opening_with_one_missing_Å": 6.1, "face's_protons_left_in_the_cell": {"O–H": 3}, "energy_of_adding_the_first_eV": {"r²SCAN+rVV10": -1.47, "rev-vdW-DF2": -1.4, "optB88-vdW": -1.56, "ωB97M-V": -1.41}, "loss_by_heat": {"equation": "C₄H₁₂NOSi* + H* → C₄H₁₃NOSi", "doubts": ["Some of these results are doubtful; see the notes after them."], "top_eV": {"r²SCAN+rVV10": 2.06, "rev-vdW-DF2": 1.89, "optB88-vdW": 1.96, "HSE06-D3(BJ)": 2.03, "ωB97M-V": 2.03, "spread": "0.17 eV (8%)"}, "reaction_energy_with_the_by_product_in_the_gas_eV": {"r²SCAN+rVV10": 2.52, "rev-vdW-DF2": 2.26, "optB88-vdW": 2.59, "HSE06-D3(BJ)": 2.54, "ωB97M-V": 2.56, "spread": "0.33 eV (13%)"}, "vibrations": "calculated", "log10_rate_per_molecule_per_second": {"r²SCAN+rVV10": [-6.6, -2.2, 0.6], "rev-vdW-DF2": [-4.9, -0.9, 1.7], "optB88-vdW": [-5.7, 1.2], "HSE06-D3(BJ)": [-6.3, -2.0, 0.8], "ωB97M-V": [-6.3, -1.9, 0.8]}, "notes_on_the_results": {"doubts": ["Another proposed path, which might be lower, came to nothing in DFT.", "A path with a saddle 0.22 eV lower was passed over, for its poorer product or its other stages.", "The layer is crowded, in that its weakest molecule gains 0.5 eV less than a lone one in r²SCAN+rVV10. Any one molecule's loss can relieve that, so a fast loss may only thin the layer."]}}, "loss_by_H₂": {"equation": "C₄H₁₂NSi* + H₂ → C₄H₁₃NSi + H*", "doubts": ["Some of these results are doubtful; see the notes after them."], "top_eV": {"r²SCAN+rVV10": 2.58, "rev-vdW-DF2": 2.46, "optB88-vdW": 2.59, "HSE06-D3(BJ)": 2.54, "ωB97M-V": 2.76, "spread": "0.30 eV (12%)"}, "reaction_energy_with_the_by_product_in_the_gas_eV": {"r²SCAN+rVV10": 1.38, "rev-vdW-DF2": 1.21, "optB88-vdW": 1.52, "HSE06-D3(BJ)": 1.34}, "vibrations": "calculated", "log10_rate_per_molecule_per_second": {"r²SCAN+rVV10": [-21.8, -16.1, -12.6], "rev-vdW-DF2": [-20.7, -15.3, -11.9], "optB88-vdW": [-21.9, -16.3, -12.7], "HSE06-D3(BJ)": [-21.4, -15.9, -12.3], "ωB97M-V": [-23.6, -17.5, -13.7], "spread": [2.9, 2.2, 1.8]}, "notes_on_the_results": {"doubts": ["The layer is crowded, in that its weakest molecule gains 0.5 eV less than a lone one in r²SCAN+rVV10. Any one molecule's loss can relieve that, so a fast loss may only thin the layer."]}}}}, "precursor_on_a_full_layer": {"SiO₂": {"note": "These take the layer as given, though r²SCAN+rVV10 doesn't show it to stay at 550 °C.", "cell": "1.45 nm², with 152 atoms in the slab and its layer, 1×1 k-points and a cutoff of 540 eV", "not_searched": ["The clean face's reaction MoCl₅ → MoCl₄* + Cl* wasn't searched here."], "whole_molecule": {"held_by": "bonding of its Mo to an inhibitor's N", "shortest_distances_Å": {"its Mo to an inhibitor's N": 2.49}, "height_of_its_Mo_above_the_undisturbed_layer's_highest_heavy_atom_Å": 2.3, "bader_charge_of_the_bound_molecule_e": -0.22, "binding_energy_eV": {"r²SCAN+rVV10": -0.99, "rev-vdW-DF2": -0.85, "optB88-vdW": -1.03, "HSE06-D3(BJ)": -0.94, "spread": "0.18 eV (18%)"}, "vibrations": "estimated", "desorption": {"log10_prefactor_per_second_at_400_C": 18.2, "log10_rate_constant_per_second": {"r²SCAN+rVV10": [8.9, 11.0, 12.3], "rev-vdW-DF2": [10.3, 12.1, 13.2], "optB88-vdW": [8.5, 10.7, 12.1], "HSE06-D3(BJ)": [9.5, 11.5, 12.7], "spread": [1.8, 1.4, 1.1]}}}, "fastest_reaction_by_r²SCAN+rVV10_at_400_C": {"equation": "O–H* + MoCl₅ → O–MoCl₄* + HCl", "sort": "exchange of its Cl with the face's O–H", "lengths_at_its_top_Å": {"O–H, parting": 1.29, "Mo–O, forming": 1.99}, "barrier_eV": {"r²SCAN+rVV10": 1.15, "rev-vdW-DF2": 1.25, "optB88-vdW": 1.16, "HSE06-D3(BJ)": 1.3, "spread": "0.15 eV (13%)"}, "top_eV": {"r²SCAN+rVV10": 0.15, "rev-vdW-DF2": 0.4, "optB88-vdW": 0.13, "HSE06-D3(BJ)": 0.37, "spread": "0.27 eV (180%)"}, "desorption_barrier_of_the_by_product_eV": "The products lie under 0.1 eV higher apart than where the path ended, which may be a strained state.", "vibrations": "calculated and from the clean face and estimated", "log10_prefactor_per_second_at_400_C": 13.2}, "log10_rate_of_the_fastest_reaction_per_site_per_second": {"r²SCAN+rVV10": [-2.7, -2.4, -2.1], "rev-vdW-DF2": [-5.0, -4.2, -3.6], "optB88-vdW": [-2.4, -2.2, -2.0], "HSE06-D3(BJ)": [-4.7, -3.9, -3.4], "spread": [2.6, 2.0]}, "other_reactions": [{"equation": "O–[C₄H₁₂NSi]* + MoCl₅ → O–MoCl₄* + [C₄H₁₂NSi]Cl, where the inhibitor's group is in square brackets"}]}}, "precursor_on_a_layer_with_one_molecule_missing": {"SiO₂": {"note": "These take the layer as given, though r²SCAN+rVV10 doesn't show it to stay at 550 °C.", "cell": "1.45 nm², with 135 atoms in the slab and its layer, 1×1 k-points and a cutoff of 540 eV", "not_searched": ["The clean face's reaction MoCl₅ → MoCl₄* + Cl* wasn't searched here."], "whole_molecule": {"held_by": "bonding of its Mo to an inhibitor's N", "shortest_distances_Å": {"its Mo to an inhibitor's N": 2.46}, "bader_charge_of_the_bound_molecule_e": -0.17, "binding_energy_eV": {"r²SCAN+rVV10": -0.81, "rev-vdW-DF2": -0.68, "optB88-vdW": -0.85, "HSE06-D3(BJ)": -0.83, "spread": "0.17 eV (21%)"}, "vibrations": "estimated", "desorption": {"log10_prefactor_per_second_at_400_C": 17.6, "log10_rate_constant_per_second": {"r²SCAN+rVV10": [10.1, 11.8, 12.8], "rev-vdW-DF2": [11.3, 12.8, "at once"], "optB88-vdW": [9.7, 11.5, 12.6], "HSE06-D3(BJ)": [9.9, 11.7, 12.7], "spread": [1.3, null]}}}, "fastest_reaction_by_r²SCAN+rVV10_at_400_C": {"equation": "O–H* + MoCl₅ → O–MoCl₄* + HCl", "sort": "exchange of its Cl with the face's O–H", "lengths_at_its_top_Å": {"O–H, parting": 1.42, "H–Cl, forming": 1.41, "Mo–O, forming": 2.04}, "barrier_eV": {"r²SCAN+rVV10": 0.82, "rev-vdW-DF2": 0.91, "optB88-vdW": 0.79, "HSE06-D3(BJ)": 0.88, "spread": "0.12 eV (15%)"}, "top_eV": {"r²SCAN+rVV10": 0.01, "rev-vdW-DF2": 0.23, "optB88-vdW": -0.06, "HSE06-D3(BJ)": 0.06, "spread": "0.29 eV"}, "reaction_energy_with_the_by_product_in_the_gas_eV": {"r²SCAN+rVV10": -0.09, "rev-vdW-DF2": 0.03, "optB88-vdW": -0.21, "HSE06-D3(BJ)": -0.17, "spread": "0.24 eV"}, "desorption_barrier_of_the_by_product_eV": {"r²SCAN+rVV10": 0.32, "rev-vdW-DF2": 0.3, "optB88-vdW": 0.38, "HSE06-D3(BJ)": 0.34, "spread": "0.08 eV (25%)"}, "vibrations": "calculated and from the clean face and estimated", "log10_prefactor_per_second_at_400_C": 13.2, "notes_on_the_results": {"doubts": ["The search met a form of the layer that lies 0.30 eV below the one that it was given, and its energies count from that."]}}, "log10_rate_of_the_fastest_reaction_per_site_per_second": {"r²SCAN+rVV10": [-0.7, -0.7, -0.6], "rev-vdW-DF2": [-2.8, -2.3, -2.0], "optB88-vdW": [0.1, -0.1, -0.2], "HSE06-D3(BJ)": [-1.1, -1.0, -0.9], "spread": [2.9, 2.2, 1.8]}, "other_reactions": [{"equation": "O–[C₄H₁₂NSi]* + MoCl₅ → O–MoCl₄* + [C₄H₁₂NSi]Cl, where the inhibitor's group is in square brackets", "r²SCAN+rVV10": {"top_eV": 1.42, "reaction_energy_with_the_by_product_in_the_gas_eV": 0.13}, "notes_on_the_results": {"doubts": ["The search met a form of the layer that lies 0.30 eV below the one that it was given, and its energies count from that."]}}], "notes_on_the_results": {"doubts": ["The search met a form of the layer that lies 0.30 eV below the one that it was given, and its energies count from that.", "The precursor binds less strongly here than on the full layer. That layer's pose was tried here too, less the missing molecule, and did worse than there."]}}}, "comparison": {"about": "These are calculated steps on ideal slabs, and no forecast of whether or where a film grows, even where the methods agree. A rule that we built on such steps called 22 of 50 published cases of selective deposition rightly (44%), where always saying “no selectivity” gets 25. What follows comes from the same states as the rates above. The precursor's uptake is how often an empty site gains it for at least a second. Where the bound molecule stays that long, every collision is assumed to count, less any that a calculated saddle before that state turns back. Otherwise it's the collisions times the chance of its likeliest reaction that leaves its central atom there. It has a range where a product can fall back or carry that atom off, or where the whole molecule, if it ignored its neighbours, would fill most sites but leaves within a second, as the further step that uses that state up takes a second or no time. Where r²SCAN+rVV10 has a by-product leave within that second, its calculated exit is the further step, and gives no range. By our own criterion the inhibitor stays where a lone molecule takes the layer's form within 100 s at 100 Pa, and then can't return to the gas within a second. A form that loses an H to a metal, or an acidic one to a bare metallic nitride's N or a metal's adsorbed O (whose hop to the metal is assumed), stays instead unless it's over 0.2 eV uphill in free energy, with that H adsorbed or gone as H₂ at 0.1 Pa, and always where we lack the H's energy. The layer is then taken to be complete, unless heat removes one of its molecules, or takes one over the top of a scission on a metal (other than a β hydrogen's), within a second, which may only thin it, and the precursor then has no rate. Nor has it where a form that wouldn't last crosses such a top, or loses one of two fragments other than H, sooner than it returns to the gas. Otherwise, where no form stays the surface is taken to be clean, though a few molecules may still break there, and where only another form does, whose layer wasn't calculated, the precursor has no rate. A layer is full by our own cut-off on what a further molecule gains, and a missing molecule's site is as it was before the inhibitor came. Further bonds, cross-links and reactions of a molecule's leftover ligands are left out, and only a few sorts of loss were searched. A form that has given off a by-product is assumed not to return, though on a hydroxylated oxide it might, by taking a neighbouring OH's proton.", "the_inhibitor's_fate": {"Si₃N₄": {"r²SCAN+rVV10": ["reacts too slowly to stay", "reacts too slowly to stay", "reacts too slowly to stay"], "rev-vdW-DF2": ["reacts too slowly to stay", "reacts too slowly to stay", "reacts too slowly to stay"], "optB88-vdW": ["reacts too slowly to stay", "reacts too slowly to stay", "reacts too slowly to stay"], "HSE06-D3(BJ)": ["reacts too slowly to stay", "reacts too slowly to stay", "reacts too slowly to stay"], "ωB97M-V": ["reacts too slowly to stay", "reacts too slowly to stay", "reacts too slowly to stay"]}, "SiO₂": {"r²SCAN+rVV10": ["stays", "stays", "thins or decomposes"], "rev-vdW-DF2": ["stays", "stays", "thins or decomposes"], "optB88-vdW": ["stays", "stays", "thins or decomposes"], "HSE06-D3(BJ)": ["stays", "stays", "thins or decomposes"], "ωB97M-V": ["stays", "stays", "thins or decomposes"]}}, "log10_of_the_precursor's_uptake_on_Si₃N₄_over_that_on_SiO₂": {"without the inhibitor": {"r²SCAN+rVV10": [1.7, 1.7], "rev-vdW-DF2": ["1.5 to 2.5"], "optB88-vdW": [0.0, 0.4, 0.5], "HSE06-D3(BJ)": [0.3, 1.1]}}, "at_400_C": {"the inhibitor": "By r²SCAN+rVV10, on Si₃N₄ the inhibitor reacts too slowly to stay, and on SiO₂ it stays. On SiO₂ heat removes a better-held molecule of the layer in very roughly 10^2 s (C₄H₁₂NOSi* + H* → C₄H₁₃NOSi, +2.5 eV), which may only thin it, as it's crowded. What that leaves can differ from the calculated gap. On SiO₂ one more molecule would still lower the free energy, by up to 0.5 eV, so a real layer may be denser, and may block better. On SiO₂ each of its molecules keeps a reactive group on its Si, whose further reactions are left out.", "without the inhibitor": "By r²SCAN+rVV10, on Si₃N₄ the precursor is taken up by reacting (N–H* + MoCl₅ → N–MoCl₄* + HCl), at about 10^4 s⁻¹. On Si₃N₄ that uptake is an empty site's, but most sites hold the whole molecule, and so react at about 10^2 s⁻¹. On SiO₂ the precursor is taken up by reacting (O–H* + MoCl₅ → O–MoCl₄* + HCl), at about 10^2 s⁻¹. On SiO₂ that reaction may have an easier way than the one that is given, so the rate may be too low. Its calculated uptake is at least tenfold faster on Si₃N₄ by r²SCAN+rVV10, rev-vdW-DF2 and HSE06-D3(BJ), but within tenfold on the two by optB88-vdW. It's over 1 s⁻¹ on both by all 4 methods."}}, "run_times": {"about": "Measured hours of all the calculations that this pair draws on, most of which other records share. A card is a GPU.", "programs": ["dft", "dft", "PET-MAD-S 1.6.0", "simple-dftd3 1.7"], "r²SCAN+rVV10": {"core_hours": 464.76}, "rev-vdW-DF2": {"core_hours": 24.18}, "optB88-vdW": {"core_hours": 25.24}, "HSE06-D3(BJ)": {"core_hours": 14.39, "card_hours": 0.32}, "ωB97M-V": {"core_hours": 26.19, "card_hours": 0.15}, "searches, and other runs": {"core_hours": 308.95, "card_hours": 0.18}}}